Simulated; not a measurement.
{"formula": "CdP2", "space_group": "I4_122", "property": "point defect", "of": {"defect": "As on P's site"}, "method": {"name": "HSE06 supercell at one k-point, with the atoms held where r²SCAN left them after a search in PBEsol, and corrected for its size", "program": "VASP 6.6.1, with our DFT code for the band gap and the permittivities, and pydefect 0.10.1 for the correction"}, "notes": ["Charges from +2 to −2 were calculated, in a supercell of 48 atoms whose images lie 11.0 Å apart. There, at one mean-value k-point, away from Γ, VASP relaxed 16 defect structures with PBEsol, and then, with r²SCAN, the best at each charge that the defect held. A relaxation stops, often at its first step in the second functional, once it is predicted to gain under 4 meV more in the first or 8 meV in the second, and that gain is counted. One that runs out of steps may have up to 50 meV left. The size correction (after Kumagai and Oba) uses a static permittivity of 12.7 to 14.9 by axis.", "VASP then ran HSE06 on one of the defect's structures and on the perfect cell, with the atoms held. Those are the states that were stable in r²SCAN or might become so, and the hybrid hasn't tested any other charge. The valence-band top is the perfect cell's highest level, moved by r²SCAN's step from its k-point to the true top, and the gap of 1.4 eV is HSE06's by our DFT code.", "An electron that might trap itself beside it wasn't sought. Only the nearest neighbours are listed, so longer bonds may be left out."], "values": {"host_band_gap_eV": 1.37, "stable_charges": [0], "transition_levels": []}, "structure": {"cell": {"a": 7.75, "c": 4.481}, "sites": [["Cd", "4a", 0, 0, 0], ["P", "8f", 0.4234, 0.25, 0.125]], "relaxed_in": "r²SCAN", "starting_structure": "a calculated one from the Alexandria database"}, "ground_state": {"method": "r²SCAN", "program": "our DFT code", "energy_above_hull_meV_per_atom": 20, "magnetic_order": "none"}, "notes_on_the_results": {"notes": ["The defect is neutral at every Fermi level, with no level found in the gap. No positive state was found to be stable in the gap. No negative state was found to be stable in the gap.", "Counting from the valence-band top, the study from r²SCAN's energies, in the same gap, has no level in the gap.", "At a charge of 0, it has 2 P at 2.33 Å and 2 Cd at 2.70 Å, where P had 2 P at 2.21 Å and 2 Cd at 2.63 Å.", "The remaining notes are on the crystal's structure and ground state.", "The crystal lies 20 meV per atom above another structure of this formula, one from the Materials Project in space group P4_12_12.", "At its size, the gap in r²SCAN is typically 20 to 40% too narrow, by our tests, and can be under half the real one."], "on_the_method": {"known_error": "This sort of defect wasn't checked systematically, but donors' levels deeper than 0.1 eV were 0.3 eV from measured ones on average, and anion vacancies' 0.5 eV."}}, "run_times": {"this_property": ["Our DFT code, r²SCAN single point (6 atoms, 81 k-points): 5 s on 4 vCPUs (AMD EPYC).", "Our DFT code, HSE06 single point with band energies (6 atoms, 6×6×6 k-mesh, bands at 1 k-point): 45 s on 16 vCPUs (AMD EPYC).", "Our DFT code, r²SCAN single point with band energies (6 atoms, 192 k-points, bands at 4 k-points): 8 s on 4 vCPUs (AMD EPYC).", "Our DFT code, r²SCAN DFPT Γ-point phonons, permittivity and Born charges with their ground state (6 atoms, 108 k-points, 9×9×9 k-mesh for the density and further k-points of its own for the field's response): 92 s on 4 vCPUs (AMD EPYC).", "pydefect, finite-size charge corrections, 14 runs: 2 to 3 s each on 4 vCPUs (AMD EPYC), summing to 36 s.", "Its runs, timed or not, include those on the perfect crystal, and the semilocal search for the defect's structures."]}}